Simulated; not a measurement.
{"formula": "YMnInTe3", "space_group": "P2_1/m", "property": "effective masses", "method": {"name": "r²SCAN+rVV10 without spin–orbit coupling or phonons, as the bare bands' conductivity masses, averaged over each edge's carriers at 300 K", "program": "The DFT code and BoltzTraP2 26.3.1", "known_error": "We have no test on magnets, whose masses depend strongly on the functional."}, "notes": ["A carrier's mass is the harmonic mean over directions.", "The distance to the next band is the least at one k-point, among the states within 0.1 eV of the edge.", "Spin–orbit coupling on its heavy atoms can change the masses markedly.", "The moments are held in their order, which a real crystal may have lost at 300 K. Another order, even of nearly the same energy, can halve or double a heavy mass.", "Coordinates of k are in the reciprocal axes of the conventional cell.", "The remaining notes are on the crystal's structure and ground state.", "Without a U, the gap in r²SCAN+rVV10 of a compound with moments on an open d shell can be several times too narrow.", "r²SCAN+rVV10 can choose the wrong magnetic order, or give one to a crystal that really has none."], "caution": "The crystal's structure or ground state is in some doubt; see the notes after the results.", "structure": {"cell": {"a": 9.341, "b": 4.383, "c": 10.013, "beta": 105.4}, "sites": [["Y", "2e", 0.1683, 0.25, 0.1432], ["Mn", "2e", 0.5778, 0.25, 0.5978], ["In", "2e", 0.6977, 0.25, 0.2142], ["Te", "2e", 0.0525, 0.25, 0.8283], ["Te", "2e", 0.282, 0.25, 0.4725], ["Te", "2e", 0.6048, 0.25, 0.8734]], "relaxed_in": "r²SCAN+rVV10", "starting_structure": "a calculated one from the Open Quantum Materials Database"}, "values": {"electron_mass_mₑ": 1.2, "electron_masses_by_direction_mₑ": {"at 8° from [101]": 0.74, "at 13° from [10−1]": 1.5, "along b": 1.9}, "electron_density_of_states_mass_mₑ": 1.2, "effective_density_of_conduction_states_at_300_K_per_cm3": 3.3e+19, "conduction_bottom_at": "zone-boundary point k = (0, 0.5, 0)", "distance_to_the_next_conduction_band_of_its_spin_eV": 0.04, "hole_mass_mₑ": 0.39, "hole_masses_by_direction_mₑ": {"at 5° from a": 0.24, "along b": 0.3, "at 5° from the normal to the ab plane": 3.7}, "hole_density_of_states_mass_mₑ": 0.62, "effective_density_of_valence_states_at_300_K_per_cm3": 1.2e+19, "valence_top_at": "zone-boundary point k = (0.5, 0, −0.5)", "distance_to_the_next_valence_band_of_its_spin_eV": 0.24}, "ground_state": {"method": "r²SCAN+rVV10", "program": "dft", "energy_above_hull_meV_per_atom": 33, "magnetic_order": "antiferromagnetic"}, "notes_on_the_results": {"notes": ["The remaining notes are on the crystal's structure and ground state.", "The crystal's relaxation moved far from the starting structure."]}, "run_times": {"this_property": ["r²SCAN+rVV10 single point with band energies, 6 runs (12 atoms, 100 k-points, spin-polarised): from 48 s (bands at 46 k-points) to 2.3 min (bands at 320 k-points) on 16 vCPUs (Intel Xeon), summing to 9.7 min.", "BoltzTraP2, band interpolation and Boltzmann transport (12 atoms, 10 bands, 816 irreducible k-points): 28 s on 4 vCPUs (AMD EPYC).", "Together these used 2.6 vCPU-hours."]}}